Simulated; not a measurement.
{"material": "amorphous SiO₂/largely crystalline HfO₂ with an oxide layer of 75% Na and 25% Sn", "family": "dipole layers between amorphous silica and largely crystalline hafnia", "design": {"dopant": "Sn", "codopant": "Na", "share": 75}, "added_cations_1e14_per_cm2": {"Na": 5.44, "Sn": 1.81}, "method": "Learned potentials made this structure. NEP89 quenched the two films, and PET-MAD relaxed them, and then, with every mass set to 25 u, melted the middle of the stack at 5000 K, held it at 3200 K for 4.5 ps, cooled it to 1400 K in 9 ps and then to 100 K, and relaxed it. r²SCAN at 500 eV (PAW, Γ point, dipole correction) then relaxed it for up to 12 steps, towards 0.12 eV/Å. Atoms tagged 0 stayed where the potentials put them, and those tagged 2 moved as one body. The undoped stacks' and crystalline oxides' values were calculated beforehand in the DFT code, with the same PAW files. A threshold shift is the vacuum step of a blank, which is the same stack with a layer of HfO₂, less this stack's.", "check_against_measurements": "This method missed its check: for six elements, differences between mean shifts were 0.32 V off, where 0.25 was allowed and predicting no change gives 0.44. That supports a large change's direction, and not its size. The other quantities are unchecked. No measured shift was compared for Na. No measured shift was compared for Sn.", "limits": "There is no silicon channel, gate metal or fixed charge, and the layer was put at the interface by hand. The potentials have no explicit long-range electrostatics. PET-MAD's energies favour large dipoles more than r²SCAN's do, so it probably exaggerates differences between layers. The slab's free faces can set its gap. The melt's height is fixed by an assumed volume for each oxide, which the added thickness mostly repeats.", "note": "This is one small glass. Its step scatters from glass to glass by 0.6 to 1.2 V, depending on the layer, so only the mean of many is a prediction. A state's shares are as the DFT code divides it among the atoms, and another division would give other shares.", "zero_of_the_shifts": "The blank only adds HfO₂ to HfO₂, which should shift nothing, yet its vacuum step lies 0.26 ± 0.05 V from that of the stack with no layer, for an unknown cause. So the zero of these shifts is unsure by about that much, and those from the blank were mostly more negative than the measured ones.", "threshold_shift_of_all_cells_V": {"mean": -1.238, "standard_error": 0.077, "cells": 121, "mean_from_the_stack_with_no_layer": -0.966}, "r2SCAN": {"vacuum_step_hafnia_less_silica_eV": -1.145, "slab_gap_eV": 3.443, "highest_filled_state_shares": {"Si": 0.05, "O": 0.94, "Hf": 0.0, "Na": 0.0, "Sn": 0.0}, "lowest_empty_state_shares": {"Si": 0.05, "O": 0.56, "Hf": 0.11, "Na": 0.08, "Sn": 0.21}, "threshold_shift_V": -0.482, "largest_force_left_eV_per_angstrom": 0.075, "dopants": {"Na": {"effective_coordination_number": 4.4, "oxygen_bond_angstrom": 2.397, "share_of_its_oxygens_on_Si": 0.57, "share_of_its_oxygens_on_Hf": 0.54}, "Sn": {"effective_coordination_number": 5.34, "oxygen_bond_angstrom": 2.031, "share_of_its_oxygens_on_Si": 0.36, "share_of_its_oxygens_on_Hf": 0.64}}, "Si_O_Si_bridges": 43, "oxygens_on_one_Si": 11, "O_O_bonds": 0}, "structure_from_the_learned_potentials": {"cell_angstrom": [10.5, 10.5, 28.0], "elements": "Si Si O O Si O O Si O Si Si Si O O O O Si Si O O O O Si O O O O O Si O Si O O O O O Si O Si O Si O O O O O O O O O Si O Si Si Si Si O Si O O O O O Si Si O O O O O O Si O O O O O O Hf O O O O O Hf O O Hf O Hf O O Hf O O O Hf Hf O Hf Hf O O Hf O O O O Hf Hf O Hf Hf Hf O O O O Hf O O O O O O O Hf O Hf Hf O O Hf O O O O Hf Hf Hf O Hf O O O Na Na Sn Na O Sn Na O Na O Na O O O", "tags": "100111101110010111010010101001011010100111000111111010001110000100111010112212212112222221111121121222211212222121211112221111112122212121211122111111111111111", "positions_angstrom": [[7.605, 7.793, 15.366], [10.06, 7.42, 6.162], [2.42, 7.739, 7.3], [3.945, 7.766, 9.438], [8.467, 9.906, 13.439], [0.153, 4.551, 11.778], [4.752, 3.02, 9.454], [6.4, 3.985, 6.708], [8.239, 10.151, 11.812], [2.022, 0.924, 12.052], [5.944, 2.038, 9.593], [7.18, 6.887, 5.855], [9.618, 8.591, 7.213], [3.42, 1.706, 12.252], [2.889, 2.609, 8.224], [9.11, 7.888, 10.808], [10.428, 4.817, 10.173], [7.335, 4.6, 9.477], [6.654, 5.325, 5.765], [0.531, 6.344, 9.915], [2.307, 5.9, 5.504], [6.117, 7.909, 5.125], [5.731, 7.432, 12.483], [0.992, 3.598, 6.698], [3.791, 5.067, 9.813], [8.722, 7.001, 5.296], [0.909, 8.052, 11.891], [6.251, 1.048, 8.272], [8.091, 9.01, 7.578], [1.164, 7.854, 14.522], [3.432, 8.661, 8.15], [1.907, 0.497, 10.5], [5.383, 3.492, 12.602], [0.709, 1.144, 8.146], [0.516, 3.602, 9.257], [4.889, 4.062, 7.278], [0.216, 7.854, 10.433], [2.571, 5.163, 7.979], [4.986, 8.916, 5.75], [0.644, 9.074, 9.424], [1.452, 10.47, 9.05], [10.075, 9.688, 13.598], [0.806, 8.001, 5.258], [0.138, 6.085, 6.922], [6.625, 2.439, 6.127], [6.49, 8.351, 11.325], [7.218, 3.047, 10.071], [6.81, 6.361, 15.351], [8.802, 5.04, 10.049], [6.235, 5.811, 9.735], [4.655, 6.378, 10.037], [2.778, 10.134, 8.143], [0.957, 8.872, 13.296], [1.266, 2.675, 8.033], [3.678, 4.028, 8.344], [6.469, 0.862, 6.647], [4.523, 6.716, 11.636], [5.036, 1.914, 12.375], [6.723, 6.156, 12.761], [7.447, 4.266, 7.907], [7.717, 10.283, 6.591], [4.834, 8.659, 7.356], [3.55, 8.438, 5.063], [7.86, 8.951, 10.723], [1.484, 5.181, 6.753], [7.299, 7.582, 7.341], [0.765, 1.87, 12.374], [7.86, 9.412, 9.166], [5.776, 1.242, 11.049], [5.354, 0.035, 5.722], [5.517, 1.12, 13.699], [2.321, 7.546, 5.685], [4.112, 6.036, 17.344], [2.59, 0.843, 19.195], [3.78, 4.341, 22.886], [6.225, 7.836, 22.934], [7.52, 0.878, 19.279], [6.545, 6.084, 21.121], [7.662, 0.836, 21.401], [1.122, 9.53, 17.784], [3.824, 6.08, 20.925], [0.318, 6.791, 18.172], [2.66, 7.807, 19.268], [9.079, 9.583, 20.924], [7.662, 4.335, 21.407], [9.033, 7.836, 22.882], [3.779, 0.836, 22.876], [2.414, 7.833, 21.403], [6.22, 0.831, 22.926], [6.077, 4.766, 14.077], [5.136, 9.188, 18.629], [1.784, 5.502, 16.436], [6.71, 10.031, 17.866], [2.149, 4.306, 19.247], [9.027, 0.838, 22.878], [8.742, 9.931, 17.454], [10.032, 9.732, 18.842], [10.327, 6.083, 22.51], [7.933, 7.709, 19.169], [2.414, 4.335, 21.408], [5.078, 9.582, 22.505], [6.544, 2.586, 21.119], [1.299, 9.584, 21.123], [4.771, 7.361, 15.791], [7.932, 2.422, 16.858], [6.224, 4.331, 22.937], [10.171, 5.15, 14.498], [9.072, 2.589, 20.925], [5.076, 6.082, 22.513], [2.41, 0.836, 21.406], [3.823, 2.592, 20.927], [8.993, 6.116, 18.77], [7.665, 7.833, 21.407], [3.338, 4.192, 15.769], [1.294, 6.083, 21.116], [2.564, 2.724, 16.899], [7.717, 8.524, 13.872], [3.552, 8.773, 16.46], [8.698, 2.457, 18.786], [9.031, 4.341, 22.883], [3.826, 9.581, 20.921], [1.293, 2.584, 21.116], [10.352, 1.174, 19.042], [10.432, 2.511, 14.974], [10.281, 3.301, 17.747], [9.036, 5.511, 16.835], [9.208, 3.722, 15.931], [5.777, 0.665, 16.603], [10.326, 9.583, 22.512], [2.292, 6.067, 18.334], [0.975, 7.832, 22.933], [0.97, 0.836, 22.935], [5.076, 2.584, 22.512], [2.486, 3.889, 14.01], [0.974, 4.332, 22.933], [8.018, 4.352, 19.252], [3.783, 7.834, 22.875], [1.558, 2.473, 18.536], [10.324, 2.584, 22.51], [0.166, 6.618, 15.838], [4.336, 5.698, 14.663], [3.156, 9.524, 18.358], [6.55, 9.582, 21.113], [9.073, 6.086, 20.925], [6.511, 8.529, 16.331], [8.215, 1.996, 11.848], [5.327, 6.955, 19.244], [6.603, 1.843, 15.276], [8.969, 6.151, 12.505], [8.109, 0.67, 14.352], [0.655, 3.554, 13.466], [4.02, 10.158, 14.577], [5.217, 3.395, 15.508], [10.11, 0.297, 15.755], [2.061, 10.092, 13.068], [3.422, 4.607, 11.992], [5.075, 8.118, 13.811], [7.67, 3.52, 14.475], [9.125, 7.871, 15.821]]}, "structure_after_r2SCAN": {"cell_angstrom": [10.5, 10.5, 28.0], "elements": "Si Si O O Si O O Si O Si Si Si O O O O Si Si O O O O Si O O O O O Si O Si O O O O O Si O Si O Si O O O O O O O O O Si O Si Si Si Si O Si O O O O O Si Si O O O O O O Si O O O O O O Hf O O O O O Hf O O Hf O Hf O O Hf O O O Hf Hf O Hf Hf O O Hf O O O O Hf Hf O Hf Hf Hf O O O O Hf O O O O O O O Hf O Hf Hf O O Hf O O O O Hf Hf Hf O Hf O O O Na Na Sn Na O Sn Na O Na O Na O O O", "tags": "100111101110010111010010101001011010100111000111111010001110000100111010112212212112222221111121121222211212222121211112221111112122212121211122111111111111111", "positions_angstrom": [[8.05, 7.662, 15.17], [10.06, 7.42, 6.162], [2.42, 7.739, 7.3], [3.953, 7.767, 9.431], [8.778, 9.837, 13.324], [0.242, 4.522, 11.7], [4.751, 2.97, 9.484], [6.4, 3.985, 6.708], [8.442, 10.16, 11.735], [2.269, 0.872, 11.972], [5.989, 2.032, 9.585], [7.18, 6.887, 5.855], [9.618, 8.591, 7.213], [3.68, 1.609, 12.21], [2.889, 2.609, 8.224], [9.226, 7.878, 10.766], [10.466, 4.817, 10.121], [7.368, 4.616, 9.469], [6.654, 5.325, 5.765], [0.573, 6.321, 9.801], [2.307, 5.9, 5.504], [6.117, 7.909, 5.125], [5.947, 7.342, 12.363], [0.992, 3.598, 6.698], [3.845, 5.073, 9.769], [8.722, 7.001, 5.296], [1.12, 7.974, 11.74], [6.251, 1.048, 8.272], [8.091, 9.01, 7.578], [1.549, 7.78, 14.338], [3.432, 8.661, 8.15], [2.047, 0.452, 10.441], [5.691, 3.361, 12.513], [0.709, 1.144, 8.146], [0.51, 3.579, 9.228], [4.889, 4.062, 7.278], [0.311, 7.828, 10.342], [2.571, 5.163, 7.979], [4.986, 8.916, 5.75], [0.661, 9.089, 9.371], [1.47, 10.478, 9.028], [10.388, 9.631, 13.431], [0.806, 8.001, 5.258], [0.138, 6.085, 6.922], [6.625, 2.439, 6.127], [6.626, 8.353, 11.253], [7.242, 3.068, 10.051], [7.284, 6.221, 15.127], [8.842, 5.046, 10.022], [6.273, 5.835, 9.666], [4.704, 6.391, 9.986], [2.778, 10.134, 8.143], [1.254, 8.792, 13.135], [1.266, 2.675, 8.033], [3.678, 4.028, 8.344], [6.469, 0.862, 6.647], [4.658, 6.698, 11.589], [5.294, 1.795, 12.339], [6.944, 6.059, 12.548], [7.447, 4.266, 7.907], [7.717, 10.283, 6.591], [4.834, 8.659, 7.356], [3.55, 8.438, 5.063], [7.997, 8.959, 10.684], [1.484, 5.181, 6.753], [7.299, 7.582, 7.341], [1.043, 1.856, 12.27], [7.928, 9.441, 9.145], [5.954, 1.14, 10.979], [5.354, 0.035, 5.722], [5.818, 1.009, 13.646], [2.321, 7.546, 5.685], [4.556, 5.895, 17.162], [3.119, 0.736, 18.968], [4.347, 4.212, 22.654], [6.792, 7.706, 22.702], [8.066, 0.716, 19.067], [7.112, 5.954, 20.889], [8.229, 0.706, 21.169], [1.646, 9.415, 17.58], [4.391, 5.951, 20.693], [0.788, 6.714, 17.987], [3.169, 7.685, 19.054], [9.646, 9.454, 20.692], [8.23, 4.205, 21.175], [9.6, 7.706, 22.65], [4.346, 0.707, 22.644], [2.981, 7.703, 21.171], [6.787, 0.701, 22.694], [6.467, 4.65, 13.919], [5.643, 8.932, 18.408], [2.227, 5.408, 16.259], [7.221, 9.838, 17.721], [2.668, 4.165, 19.018], [9.594, 0.708, 22.646], [9.251, 9.798, 17.226], [10.54, 9.599, 18.61], [10.894, 5.954, 22.278], [8.44, 7.61, 18.948], [2.981, 4.205, 21.176], [5.646, 9.452, 22.273], [7.111, 2.456, 20.887], [1.866, 9.454, 20.891], [5.219, 7.254, 15.655], [8.337, 2.349, 16.699], [6.791, 4.201, 22.705], [10.559, 5.097, 14.351], [9.64, 2.459, 20.693], [5.643, 5.952, 22.281], [2.977, 0.706, 21.174], [4.39, 2.462, 20.695], [9.48, 6.001, 18.568], [8.232, 7.704, 21.175], [3.731, 4.094, 15.582], [1.862, 5.953, 20.884], [2.98, 2.567, 16.649], [8.094, 8.397, 13.682], [3.996, 8.667, 16.262], [9.196, 2.33, 18.574], [9.598, 4.212, 22.651], [4.394, 9.452, 20.689], [1.86, 2.454, 20.884], [10.864, 1.046, 18.796], [10.835, 2.454, 14.822], [10.739, 3.206, 17.538], [9.484, 5.433, 16.648], [9.593, 3.637, 15.749], [6.237, 0.522, 16.546], [10.893, 9.453, 22.28], [2.758, 5.951, 18.158], [1.542, 7.702, 22.701], [1.537, 0.706, 22.703], [5.643, 2.454, 22.28], [2.828, 3.862, 13.84], [1.541, 4.202, 22.701], [8.531, 4.23, 19.048], [4.35, 7.705, 22.643], [2.038, 2.34, 18.316], [10.892, 2.455, 22.278], [0.614, 6.534, 15.679], [4.758, 5.589, 14.506], [3.681, 9.407, 18.16], [7.117, 9.453, 20.881], [9.64, 5.956, 20.693], [6.981, 8.381, 16.161], [8.38, 2.037, 11.81], [5.86, 6.713, 19.005], [6.962, 1.736, 15.194], [9.219, 6.19, 12.495], [8.432, 0.55, 14.296], [0.985, 3.542, 13.308], [4.303, 9.994, 14.382], [5.635, 3.308, 15.388], [10.564, 0.248, 15.547], [2.347, 10.014, 12.932], [3.803, 4.481, 11.904], [5.412, 8.036, 13.728], [8.057, 3.385, 14.283], [9.569, 7.77, 15.602]]}, "run_times": ["melt and quench of 2 cells with the learned potential PET-MAD, 64 runs (159 atoms): 3,221 to 5,228 s each on 4 vCPUs (AMD EPYC, Intel Xeon).", "r²SCAN relaxation, 124 runs (159 atoms): 97 to 925 s each on 16 vCPUs (AMD EPYC, Intel Xeon).", "HSE06 single point, 4 runs (159 atoms): 355 to 766 s each on 16 vCPUs (AMD EPYC, Intel Xeon)."]}